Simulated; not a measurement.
{"material": "amorphous Ti₈₅Pb₁₅ oxide", "nominal_atomic_percent": {"O": 64.91, "Pb": 5.26, "Ti": 29.82}, "how_its_cells_were_made": "The learned potential PET-MAD-S 1.6 cooled 6 melts of about 101 atoms (starting temperature 3000 to 3200 K) at 67 to 71 K/ps, with its pressure corrected to DFT's, to 45% of their starting temperature, and then to 300 K in a few ps. VASP, in r²SCAN+rVV10 without spin, then relaxed each glass's atoms and volume at 0 K. Springs kept the hot anions from pairing. So fast a quench leaves more disorder than a real glass has, and the composition may really crystallise or unmix.", "cell": "Number 5 of 6. One cell's values scatter about the glass's.", "atoms_in_the_cell": {"O": 65, "Pb": 5, "Ti": 30}, "structure": {"method": "A learned potential's quench, last relaxed in r²SCAN+rVV10 by our DFT code.", "cubic_cell_side_angstrom": 10.706, "positions_angstrom": {"O": [[1.05, 8.96, 4.96], [5.26, 3.66, 2.01], [1.08, 6.73, 8.88], [7.42, 4.68, 4.0], [3.04, 9.66, 2.74], [7.71, 6.66, 6.47], [2.29, 4.59, 9.09], [9.89, 8.41, 6.83], [6.06, 4.41, 6.73], [2.76, 0.79, 4.5], [5.3, 7.03, 6.24], [9.9, 1.3, 1.2], [2.5, 9.09, 7.39], [5.94, 6.17, 1.95], [1.44, 0.16, 0.64], [1.22, 5.61, 0.89], [2.85, 2.26, 2.22], [2.73, 5.97, 6.56], [0.37, 9.63, 9.03], [1.4, 6.41, 4.37], [5.15, 8.92, 7.85], [7.81, 8.44, 8.28], [9.12, 10.03, 3.15], [2.07, 3.42, 5.31], [6.32, 6.92, 9.99], [9.19, 7.11, 9.76], [9.79, 9.16, 0.63], [4.14, 0.21, 6.43], [4.02, 5.4, 0.47], [2.0, 8.04, 0.14], [0.19, 3.54, 2.27], [0.74, 1.01, 3.2], [3.65, 7.17, 8.88], [10.49, 6.08, 6.76], [2.52, 4.76, 2.98], [9.98, 1.91, 4.83], [8.32, 3.37, 6.34], [6.49, 9.57, 10.3], [10.17, 4.75, 4.37], [7.71, 2.09, 8.67], [4.61, 5.06, 4.44], [2.8, 1.57, 8.54], [0.79, 8.11, 2.47], [9.37, 7.55, 4.11], [3.66, 7.07, 2.92], [7.89, 7.89, 1.58], [8.11, 2.3, 3.26], [5.42, 0.99, 3.5], [6.05, 4.13, 9.52], [7.59, 4.55, 1.12], [6.95, 9.73, 5.76], [3.47, 8.51, 5.17], [10.63, 1.41, 9.12], [3.38, 9.7, 9.62], [9.61, 6.08, 2.08], [8.49, 5.07, 8.45], [8.64, 10.49, 9.71], [4.16, 0.37, 1.03], [5.4, 0.9, 8.92], [0.53, 3.63, 7.57], [4.45, 8.36, 0.78], [6.85, 1.76, 0.66], [6.8, 7.07, 4.06], [1.47, 2.84, 10.67], [1.12, 0.63, 6.34]], "Pb": [[4.08, 2.56, 10.63], [6.1, 1.13, 5.63], [9.73, 4.93, 10.66], [5.72, 8.68, 2.77], [9.67, 0.02, 7.28]], "Ti": [[8.9, 3.51, 4.71], [1.74, 8.51, 9.09], [9.0, 6.9, 7.84], [2.24, 8.07, 3.58], [6.93, 3.01, 1.96], [7.34, 3.8, 7.98], [5.11, 8.34, 9.82], [10.47, 0.08, 10.5], [5.95, 5.35, 0.1], [1.13, 2.09, 1.58], [0.45, 5.24, 2.85], [7.67, 6.18, 2.76], [3.79, 0.79, 2.85], [3.95, 0.15, 8.23], [3.78, 7.62, 7.05], [1.3, 5.3, 7.62], [2.78, 4.99, 4.85], [9.58, 1.02, 3.04], [6.69, 8.35, 6.8], [10.59, 7.51, 5.41], [7.07, 0.82, 9.81], [2.36, 6.03, 10.35], [6.33, 5.62, 5.42], [2.53, 10.05, 5.7], [2.95, 9.64, 0.83], [8.21, 8.58, 10.36], [4.23, 5.36, 2.48], [1.19, 1.79, 4.95], [1.29, 2.57, 8.86], [9.67, 8.38, 2.39]]}}, "density": {"method": "The volume that VASP's r²SCAN+rVV10 gave after the learned potential's quench.", "known_error": "It was 4% from the measured density (root mean square) in 45 oxide glasses and dense films.", "g_per_cm3": 4.75}, "thermal_conductivity": {"method": "Calculated by the harmonic theory of Allen and Feldman, in r²SCAN+rVV10 without spin, by our plane-wave PAW DFT code. That relaxed the cell's atoms again at its volume, to 0.003 eV/Å, and found its force constants by perturbation theory, at 500 eV and Γ. They were interpolated to 4×4×4 wavevectors, with the long-ranged forces of the Born charges. A mode's diffusivity sums its couplings to the others by the heat flux, and we gave that sum's delta function a Gaussian's standard deviation of 1.2 meV, which is four spacings of the lower half of the modes. The modes have Bose–Einstein statistics, and the structure is frozen at every temperature. Anharmonicity, the long free paths of sound waves, any electrons' heat and a film's interfaces are left out.", "known_error": "It usually reads low, and it failed its check on films. For about 55 bulk oxide glasses at room temperature, it gave a median 0.8 of the measured value, and 0.65 to 1.1 for eight in ten. About a quarter of those were measured as diffusivities, which we multiplied by our own heat capacities. For 19 oxide and nitride films the median was 0.8 too, but that range was 0.5 to 1.6, and it predicted the changes between one laboratory's films no better than assuming none. In–Zn and In–Ga–Zn oxides read 0.45 to 0.75, and no oxide of Hf or Zr could be checked. Other temperatures are nearly unchecked, and the cold values can be much lower still, as Si₃N₄'s was at 100 K.", "at_300_k_w_per_m_k": 1.01, "along_x_y_and_z_at_300_k_w_per_m_k": [0.981, 1.01, 1.05], "by_temperature_w_per_m_k": {"100 K": 0.451, "150 K": 0.666, "200 K": 0.822, "250 K": 0.932, "300 K": 1.01, "400 K": 1.11, "500 K": 1.17, "600 K": 1.2}}, "dielectric_response": {"method": "Perturbation theory in r²SCAN+rVV10 by our DFT code, on a shifted 2×2×2 mesh, with the ions' part from the harmonic modes at Γ. One soft mode can dominate that part in a cell.", "known_error": "These weren't themselves checked against measurements. In 356 oxide cells both constants were a median 2% above those of a method in VASP, whose static constant erred by about 25% against measured oxides. That one was 1.6 to 1.8 times too high for five of nine films with much La or Zr, and only 0.4 to 0.6 of the four highest measured constants, those of Nb₂O₅, SrTa₂O₆, LaLuO₃ and a bismuth borate.", "electronic_dielectric_constant": 5.46, "static_dielectric_constant": 34.5, "mean_born_charges_e": {"O": -2.69, "Pb": 3.41, "Ti": 5.25}}, "run_times": ["r²SCAN+rVV10 relaxation, perturbation theory with a field and Allen–Feldman sums in our DFT code (100 atoms): 550 s on 16 vCPUs (AMD EPYC)."]}